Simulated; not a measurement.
{"formula": "Ba3Ta2Se9", "space_group": "P2_1/c", "property": "relaxed structure and ground state", "method": {"name": "LAK", "program": "VASP 6.6.1", "in_general": "The crystal is relaxed with density functional theory in VASP, a plane-wave PAW code, using LAK, a meta-GGA functional, with spin. DFT starts from a learned potential's guess (PET-MAD or PET-OMat) where that lies near the starting structure, and from the starting structure too where the guess goes far. A few collinear magnetic orders are tried wherever a moment survives, and the relaxation keeps the starting symmetry unless such an order lowers it. All this is at 0 K, for perfectly ordered crystals, without zero-point energy, spin–orbit coupling, a Hubbard U or long-range dispersion forces. VASP gives the energies, forces and stresses, and our own optimiser moves the atoms and the cell, with the stress corrected for the finite cutoff."}, "caution": "Some of these results are doubtful; see the notes after them.", "structure": {"cell": {"a": 7.553, "b": 12.764, "c": 18.02, "beta": 97.43}, "sites": [["Ba", "4e", 0.2413, 0.0969, 0.0813], ["Ba", "4e", 0.2522, 0.0503, 0.4145], ["Ba", "4e", 0.2771, 0.7494, 0.7484], ["Ta", "4e", 0.2047, 0.0681, 0.8507], ["Ta", "4e", 0.2737, 0.06, 0.6532], ["Se", "4e", -0.0276, 0.0306, 0.2537], ["Se", "4e", 0.0314, 0.6372, 0.5851], ["Se", "4e", 0.0045, 0.1887, 0.6216], ["Se", "4e", 0.1901, 0.5863, 0.0703], ["Se", "4e", 0.2222, 0.2231, 0.7487], ["Se", "4e", 0.3226, 0.5706, 0.4331], ["Se", "4e", 0.4365, 0.2138, 0.878], ["Se", "4e", 0.5175, 0.5106, 0.2477], ["Se", "4e", 0.467, 0.1613, 0.5786]], "relaxed_in": "LAK", "starting_structure": "a measured one from the Crystallography Open Database", "before_relaxation": {"space_group": "P2_1/c", "cell": {"a": 7.358, "b": 12.374, "c": 17.593, "beta": 97.36}, "sites": [["Ba", "4e", 0.2377, 0.0887, 0.084], ["Ba", "4e", 0.2449, 0.0703, 0.4203], ["Ba", "4e", 0.246, 0.7416, 0.7472], ["Ta", "4e", 0.2196, 0.0565, 0.8505], ["Ta", "4e", 0.2747, 0.0656, 0.6539], ["Se", "4e", 0.0017, 0.025, 0.2511], ["Se", "4e", 0.0022, 0.6521, 0.582], ["Se", "4e", 0.0106, 0.1902, 0.6153], ["Se", "4e", 0.2022, 0.5868, 0.0711], ["Se", "4e", 0.256, 0.2295, 0.7588], ["Se", "4e", 0.3127, 0.5838, 0.4398], ["Se", "4e", 0.4675, 0.2045, 0.8821], ["Se", "4e", 0.4916, 0.5177, 0.2596], ["Se", "4e", 0.4952, 0.1578, 0.585]]}}, "values": {"volume_Å3_per_atom": 30.76, "density_g_per_cm3": 5.72, "formation_energy_eV_per_atom": -1.446, "band_gap_eV": 1.88, "least_direct_gap_eV": 1.88, "magnetic_order": "none"}, "measured": ["Measured at an unlisted temperature: a = 7.358 Å, b = 12.374 Å, c = 17.593 Å and β = 97.36° (Chung and Lee, Inorganic Chemistry, 2013; COD 4337480). The relaxed volume is 8.4% larger. In the measured cell, the relaxed fractional coordinates put the farthest atom 0.31 Å from its measured place. One Se atom's nearest Se in the measured crystal lies at 2.95 Å, and in the relaxed one those two lie 2.68 Å apart. Either the calculation or the measurement may be at fault, since published coordinates are often much less sure than the cell."], "notes_on_the_results": {"notes": ["Relaxed Ba₃Ta₂Se₉: space group P2_1/c, 56 atoms in the primitive cell, 30.76 Å³ per atom, 5.72 g/cm³", "Neighbours: Ba1 has 9 Se at 3.35 to 4.02 Å [1 more Se at 4.25 Å]. Ba2 has 10 Se (8 at 3.37 to 3.63 and 2 at 4.14 to 4.21 Å) and 3 Ta (1 at 4.17, 1 at 4.24 and 1 at 4.29 Å) [1 more Se at 4.53 Å]. Ba3 has 11 Se at 3.37 to 4.02 Å [1 more Se at 4.26 Å]. Ta1 has 6 Se (5 at 2.41 to 2.72 and 1 at 3.34 Å) [TaSe₆ octahedron, uneven bonds, angles 61 to 103°]. Ta2 has 6 Se at 2.42 to 2.90 Å [TaSe₆ octahedron, uneven bonds, angles 60 to 105°]. Se1 has 2 Ta at 2.50 and 2.90 Å (85° apart) and 3 Ba (1 at 3.37, 1 at 3.38 and 1 at 4.02 Å). Se2 has 1 Ta at 2.41 Å and 3 Ba (1 at 3.39, 1 at 3.45 and 1 at 3.57 Å). Se3 has 1 Ta at 2.62 Å, 1 Se at 2.68 Å (Ta–Se–Se 63°) and 3 Ba (1 at 3.40, 1 at 3.45 and 1 at 3.63 Å). Se4 has 1 Ta at 2.42 Å and 4 Ba at 3.39 to 4.21 Å. Se5 has 2 Se at 2.66 and 2.68 Å, 2 Ta at 2.72 and 2.76 Å and 3 Ba (2 at 3.79 and 1 at 3.81 Å). Se6 has 1 Ta at 2.41 Å and 3 Ba (1 at 3.35, 1 at 3.54 and 1 at 4.02 Å). Se7 has 1 Ta at 2.56 Å, 1 Se at 2.66 Å (Ta–Se–Se 63°) and 2 Ba at 3.37 and 3.42 Å. Se8 has 2 Ta at 2.51 and 3.34 Å and 4 Ba at 3.55 to 3.66 Å. Se9 has 1 Ta at 2.47 Å and 4 Ba at 3.43 to 3.63 Å. The shortest Ta–Ta distance is 3.66 Å.", "This relaxation began from a learned potential's guess, far from the starting structure, from which the calculation couldn't be completed.", "Formation energy: −1.446 eV per atom, from bcc Ba (space group Im-3m), bcc Ta (space group Im-3m) and trigonal Se (space group P3_121).", "Magnetism: no moments survive from a start with parallel spins.", "Band gap (LAK): 1.88 eV, direct, at Γ."]}, "run_times": {"this_calculation": ["The learned potential PET-MAD, first guess at the structure, which DFT may not use (56 atoms): 14 s on 4 vCPUs (AMD EPYC).", "VASP, LAK single point, 2 runs (56 atoms): 27 min (4 k-points, spin-polarised, light settings) and 65 min (16 k-points) on 16 vCPUs.", "The learned potential PET-OMat, finite-difference Hessian to precondition DFT's relaxation (56 atoms): 40 s on 4 vCPUs (AMD EPYC).", "VASP, LAK relaxation (56 atoms, 4 k-points, 6 steps): 70 min on 16 vCPUs (Intel Xeon).", "VASP, LAK single point, with its SCF unconverged, 2 runs (56 atoms, 4 k-points, spin-polarised, light settings): 30 to 58 min each on 16 vCPUs (AMD EPYC).", "VASP, check of an input that wasn't run, unfinished: 2 s on 16 vCPUs (AMD EPYC).", "VASP, LAK single point with band energies (56 atoms, 6 k-points, bands at 54 k-points): 2.5 h on 16 vCPUs (Intel Xeon).", "Together these used 106 vCPU-hours."]}}